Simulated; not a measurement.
{"formula": "Y3Co8Zn", "space_group": "R3m", "property": "magnetic ground state among collinear orders", "method": {"name": "r²SCAN", "program": "dft", "known_error": "On metals of V to Ni other than oxides and halides in our tests, it told rightly whether a magnet has a net moment or is an antiferromagnet in 82 of 96, made strong magnets' net moments 14% too large on average, and gave moments to 13 of 22 that have no magnetic order. Its competing phases and elements may have used any of our builds. Put on one zero, their energies agreed within 0.13 meV per atom in nine of ten, but about one magnetic run in fifty ended in another state."}, "notes": ["The moments are spins alone, and a site's is that within a sphere whose radius is about 0.4 of its atom's shortest bond.", "A label such as Y1 counts that element's sites, in the structure's order.", "Moments that are too large can reverse the polarisation's sign, as they do in iron.", "r²SCAN puts the magnetic metals Cr, Fe and Co too low in energy beside many of their compounds, so one that has been made can seem unstable, most of all where that element is among its competing phases.", "In our tests r²SCAN made most magnetic metals' net moments too large, a few by over half. A weak moment can be several times too large, and even a large one may not be real."], "caution": "Some of these results are doubtful; see the notes after them.", "values": {"magnetic_order": "ferromagnetic", "kind_of_order_is_decided_in_this_method": true, "net_moment_μB_per_formula_unit": 10.2, "magnetisation_T": 0.67, "site_moments_μB": {"Y1": -0.25, "Y2": -0.32, "Y3": -0.26, "Co1": 1.77, "Co2": 1.56, "Co3": 1.58, "Co4": 1.69, "Zn": -0.06}, "spin_polarisation_at_fermi_level_percent": -53, "list_of_orders": [{"order": "parallel spins", "energy_meV_per_magnetic_atom": 0}, {"order": "spins opposed in none of the Co1–Co3 pairs at 2.43 Å, none of the Co1–Co4 pairs at 2.51 Å, none of the Co2–Co3 pairs at 2.52 Å and all of the Co2–Co4 pairs at 2.55 Å", "energy_meV_per_magnetic_atom": 29}, {"order": "spins opposed in none of the Co1–Co3 pairs at 2.43 Å, all of the Co1–Co4 pairs at 2.51 Å, none of the Co2–Co3 pairs at 2.52 Å and none of the Co2–Co4 pairs at 2.55 Å", "energy_meV_per_magnetic_atom": 39}, {"order": "spins opposed in all of the Co1–Co3 pairs at 2.43 Å, none of the Co1–Co4 pairs at 2.51 Å, none of the Co2–Co3 pairs at 2.52 Å and none of the Co2–Co4 pairs at 2.55 Å", "energy_meV_per_magnetic_atom": 50}]}, "structure": {"cell": {"a": 5.003, "c": 24.456}, "sites": [["Y", "3a", 0, 0, 0], ["Y", "3a", 0, 0, 0.1295], ["Y", "3a", 0, 0, 0.512], ["Co", "3a", 0, 0, 0.3137], ["Co", "3a", 0, 0, 0.8166], ["Co", "9b", 0.162, 0.838, 0.902], ["Co", "9b", 0.1671, 0.8329, 0.3975], ["Zn", "3a", 0, 0, 0.6333]], "relaxed_in": "r²SCAN", "starting_structure": "a calculated one from the Alexandria database"}, "ground_state": {"method": "r²SCAN", "program": "dft", "energy_above_hull_meV_per_atom": 85}, "notes_on_the_results": {"notes": ["By their coarse meshes of k-points, the list's energies can be several meV off.", "The polarisation is averaged over about 0.1 eV, and is negative since it favours the minority spin.", "The opposed moments on Y are too small to count in the order's name, and over 0.5 μB they would make it ferrimagnetic.", "This is the lowest state found from 20 collinear starts. The list's distances and energies, per Co, are from rougher runs with fewer k-points, on the structure relaxed from parallel spins. With the two compared states relaxed and with the full k-points, the best other state of short period (spins opposed in none of the Co1–Co3 pairs at 2.43 Å, all of Co1–Co4 at 2.51 Å, none of Co2–Co3 at 2.52 Å and all of Co2–Co4 at 2.55 Å) lies 43 meV per Co higher. An order that turns over less often, as with two layers up and two down, or unevenly, as with one spin in four, lies closer to parallel spins, at +21 meV per Co with the full k-points, but isn't counted as the best other state. At least one more order whose period is longer than the shortest in its direction lies closer too, and isn't counted either. The list leaves out further states, from +51 up."]}}